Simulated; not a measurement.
{"formula": "Ba2SrAs4", "space_group": "Fdd2", "property": "point defect", "of": {"defect": "Se on As's site", "site": ["As", "16b", 0.0943, 0.3287, 0.9967]}, "method": {"name": "DD-RSH-CAM supercell at one k-point, with the atoms held where r²SCAN+rVV10 left them after a search in PBEsol, and corrected for its size", "program": "VASP 6.6.1, with our DFT code for the band gap and the permittivities, and pydefect 0.10.1 for the correction", "known_error": "Seventeen donors' levels were 0.19 eV from measured ones on average, but the six deeper than 0.1 eV were 0.4 off and the worst 1.7."}, "notes": ["Charges from +1 to −1 were calculated, in a supercell of 56 atoms whose images lie 12.2 Å apart. There, at one mean-value k-point, away from Γ, VASP relaxed eleven defect structures with PBEsol, and then, with r²SCAN+rVV10, the best at each charge that the defect held. A relaxation stops, often at its first step in the second functional, once it is predicted to gain under 4 meV more in the first or 8 meV in the second, and that gain is counted. One that runs out of steps may have up to 50 meV left. The size correction (after Kumagai and Oba) uses a static permittivity of 13.5 to 18.7 by axis. Of two sites it is on the one that is lowest at a charge of +1, by 0.79 eV in PBEsol. Its other charges were started only there, and on another site its levels may differ.", "VASP then ran DD-RSH-CAM on four of the defect's structures and on the perfect cell, with the atoms held. Those are the states that were stable in r²SCAN or might become so, and the hybrid hasn't tested any other charge. The valence-band top is the perfect cell's highest level, moved by r²SCAN's step from its k-point to the true top, and the gap of 1.3 eV is DD-RSH-CAM's by our DFT code. DD-RSH-CAM's share of exact exchange falls from 100% at short range to 11% at long range, which is the inverse of the crystal's electronic permittivity, and is half way between at 0.4 Å.", "Only the nearest neighbours are listed, so longer bonds may be left out."], "caution": "Some of these results are doubtful; see the notes after them.", "structure": {"cell": {"a": 15.409, "b": 18.753, "c": 6.078}, "sites": [["Ba", "16b", -0.0008, 0.168, 0], ["Sr", "8a", 0, 0, 0.5172], ["As", "16b", 0.0819, 0, 0.0145], ["As", "16b", 0.0943, 0.3287, 0.9967]], "relaxed_in": "r²SCAN+rVV10", "starting_structure": "a calculated one, made by putting other elements into a structure from the Materials Project or the Crystallography Open Database and relaxing it with the learned potential PET-OMat"}, "values": {"host_band_gap_eV": 1.26, "stable_charges": [1, 0, -1], "transition_levels": [{"charges": "+1/0", "above_valence_band_eV": 0.61, "below_conduction_band_eV": 0.65}, {"charges": "0/-1", "above_valence_band_eV": 0.83, "below_conduction_band_eV": 0.43}]}, "ground_state": {"method": "r²SCAN+rVV10", "program": "our DFT code", "energy_above_hull_meV_per_atom": 7, "magnetic_order": "none"}, "notes_on_the_results": {"notes": ["As the Fermi level rises through the gap, the defect's charge goes from +1 to 0, then −1. (+1/0) lies 0.61 eV above the valence-band top and 0.65 eV below the conduction-band bottom. (0/−1) lies 0.83 eV above the valence-band top and 0.43 eV below the conduction-band bottom.", "Counting from the valence-band top, the study from r²SCAN+rVV10's energies, in HSE06's gap of 1.2 eV, has (+1/0) at 0.48 eV; (0/−1) at 0.76 eV. That puts (+1/0) 0.70 eV and (0/−1) 0.42 eV below HSE06's conduction-band bottom.", "At a charge of +1, it has 1 As at 2.59 Å and 1 Sr at 3.15 Å, where As had 1 As at 2.47 Å and 1 Sr at 3.14 Å. At a charge of 0, with one unpaired electron and 44% of the atoms' spin on one As, it has 4 Ba at 3.20 to 3.45 Å, 2 Sr at 3.21 Å and 1 As at 3.20 Å, where As had 1 As at 2.47 Å, 1 Sr at 3.14 Å and 4 Ba at 3.32 to 3.38 Å, and lies 0.4 Å off the site. At a charge of −1, it has 2 Sr at 3.07 to 3.24 Å, 4 Ba at 3.12 to 3.51 Å and 1 As at 3.53 Å, where As had 1 As at 2.47 Å, 1 Sr at 3.14 Å and 3 Ba at 3.32 to 3.38 Å, and lies 0.6 Å off the site.", "Not every starting structure settled in the search for a distortion that traps an electron at a charge of +1, so a lower state at a charge of 0 may have been missed.", "The charge 0 is stable by only 0.11 eV, which is within this method's error, so it may not be stable at all.", "The remaining notes are on the crystal's structure and ground state.", "At its size, the gap in r²SCAN+rVV10 is typically 20 to 40% too narrow, by our tests, and can be under half the real one."]}, "run_times": {"this_property": ["Our DFT code, r²SCAN DFPT permittivity and Born charges with their ground state (14 atoms, 96 k-points, further k-points of its own for the field's response): 2.0 min on 16 vCPUs (Intel Xeon).", "Our DFT code, RPA@r²SCAN dielectric matrix at one q-point with its ground state (14 atoms, 3 k-points, 1,832 empty bands, 150 eV screening cutoff): 91 s on 16 vCPUs (AMD EPYC).", "Our DFT code, DD-RSH-CAM single point (14 atoms, 45 k-points): 4.1 min on 16 vCPUs (Intel Xeon).", "Our DFT code, DD-RSH-CAM's screened stand-in single point with band energies (14 atoms, 45 k-points, bands at 2 k-points): 4.4 min on 16 vCPUs (Intel Xeon).", "Our DFT code, r²SCAN single point, 2 runs (14 atoms): 17 s (24 k-points) and 42 s (96 k-points) on 4 vCPUs (AMD EPYC).", "Our DFT code, r²SCAN single point with band energies (14 atoms, 48 k-points, bands at 88 k-points): 30 s on 16 vCPUs (AMD EPYC).", "Our DFT code, r²SCAN single point with band energies (14 atoms, 48 k-points, bands at 4 k-points): 28 s on 4 vCPUs (AMD EPYC).", "Our DFT code, HSE06 single point with band energies (14 atoms, 45 k-points, bands at 2 k-points): 4.7 min on 16 vCPUs (AMD EPYC).", "Our DFT code, r²SCAN single point with band energies (14 atoms, 75 k-points, bands at 4 k-points): 45 s on 4 vCPUs (Intel Xeon).", "Our DFT code, r²SCAN DFPT Γ-point phonons, permittivity and Born charges with their ground state (14 atoms, 48 k-points, further k-points of its own for the field's response): 2.4 min on 16 vCPUs (AMD EPYC).", "pydefect, finite-size charge corrections, 25 runs: 1 to 3 s each on 4 vCPUs, summing to 61 s.", "Its runs, timed or not, include those on the perfect crystal, and the semilocal search for the defect's structures."]}}